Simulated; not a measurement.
{"formula": "Co2Ge3Te3", "space_group": "R-3", "property": "point defect", "of": {"defect": "Se on Te's site", "site": ["Te", "18f", 0.0545, 0.601, 0.6014]}, "method": {"name": "HSE06 supercell at one k-point, with the atoms held where r²SCAN left them after a search in PBEsol, and corrected for its size", "program": "VASP 6.6.1, with our DFT code for the band gap and the permittivities, and pydefect 0.10.1 for the correction", "known_error": "This sort of defect wasn't checked systematically, but donors' levels deeper than 0.1 eV were 0.3 eV from measured ones on average, and anion vacancies' 0.5 eV."}, "notes": ["An electron that might trap itself beside it wasn't sought. Only the nearest neighbours are listed, so longer bonds may be left out.", "HSE06 may make the gap of a non-magnetic compound of Co far too wide, as it does pyrite's by over 1 eV, so levels may lie nearer one edge or both than is given."], "caution": "The crystal's structure or ground state is in some doubt; see the notes after the results.", "structure": {"cell": {"a": 12.328, "c": 15.104}, "sites": [["Co", "6c", 0, 0, 0.2444], ["Co", "18f", 0.0013, 0.499, 0.2472], ["Ge", "18f", 0.0052, 0.8407, 0.1609], ["Ge", "18f", 0.0509, 0.782, 0.4488], ["Te", "18f", 0.018, 0.1791, 0.3344], ["Te", "18f", 0.0545, 0.601, 0.6014]], "relaxed_in": "r²SCAN", "starting_structure": "a calculated one from the Materials Project"}, "values": {"host_band_gap_eV": 1.1, "stable_charges": [0], "transition_levels": []}, "ground_state": {"method": "r²SCAN", "program": "our DFT code", "energy_above_hull_meV_per_atom": 0, "magnetic_order": "none"}, "notes_on_the_results": {"notes": ["Charges from +2 to −2 were calculated, in a supercell of 64 atoms whose images lie 12.3 Å apart. There, at one mean-value k-point, away from Γ, VASP relaxed 16 defect structures with PBEsol, and then, with r²SCAN, the best at each charge that the defect held. A relaxation stops, often at its first step in the second functional, once it is predicted to gain under 4 meV more in the first or 8 meV in the second, and that gain is counted. One that runs out of steps may have up to 50 meV left. The size correction (after Kumagai and Oba) uses a static permittivity of 30. Of two sites it is on the one that is lowest at a charge of 0, by 0.00 eV in PBEsol. Its other charges were started only there, and on another site its levels may differ.", "VASP then ran HSE06 on one of the defect's structures and on the perfect cell, with the atoms held. Those are the states that were stable in r²SCAN or might become so, and the hybrid hasn't tested any other charge. The valence-band top is the perfect cell's highest level, moved by r²SCAN's step from its k-point to the true top, and the gap of 1.1 eV is HSE06's by our DFT code. These values leave out spin–orbit coupling, which narrows the ground state's gap by 0.02 eV.", "The defect is neutral at every Fermi level, with no level found in the gap. No positive state was found to be stable in the gap. No negative state was found to be stable in the gap.", "Counting from the valence-band top, the study from r²SCAN's energies, in the same gap, has no level in the gap.", "At a charge of 0, it has 2 Co at 2.43 to 2.46 Å and 2 Ge at 2.65 to 2.94 Å, where Te had 2 Co at 2.53 Å and 2 Ge at 2.75 to 2.93 Å.", "The remaining notes are on the crystal's structure and ground state.", "Without spin–orbit coupling, a narrow gap in r²SCAN of a compound of Sb, Te, Hg or Tl can be too wide as well as too narrow."]}, "run_times": {"this_property": ["Our DFT code, HSE06 single point with band energies (32 atoms, 3×3×3 k-mesh, bands at 4 k-points): 8.6 min on 32 vCPUs (AMD EPYC).", "Our DFT code, HSE06 single point (32 atoms, 3×3×3 k-mesh): 4.8 min on 32 vCPUs (AMD EPYC).", "Our DFT code, r²SCAN single point with band energies (32 atoms, 32 k-points, bands at 4 k-points): 13 s on 16 vCPUs (AMD EPYC).", "Our DFT code, r²SCAN DFPT Γ-point phonons, permittivity and Born charges with their ground state (32 atoms, 54 k-points, further k-points of its own for the field's response): 16 min on 16 vCPUs (AMD EPYC).", "pydefect, finite-size charge corrections, 12 runs: 2 to 3 s each on 4 vCPUs, summing to 31 s.", "Its runs, timed or not, include those on the perfect crystal, and the semilocal search for the defect's structures."]}}